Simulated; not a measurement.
{"formula": "K2AgRuBr6", "space_group": "R-3m", "property": "electric field gradients and quadrupole couplings", "method": {"name": "r²SCAN+rVV10", "program": "dft", "known_error": "In our tests on 74 crystals, none a known magnet or with a U, 83 quadrupole couplings lay typically 10% from the measured ones, but small ones can be far off, and in four salts with nearly degenerate d orbitals Fe's Mössbauer splittings were mostly 1.6 to 3 times too large."}, "notes": ["The gradients are for atoms at rest. Vzz is the tensor's principal value of largest size. A coupling is the size of eQVzz/h, for the isotope's tabulated quadrupole moment Q (Stone, IAEA, INDC(NDS)-0833, 2021). A site's number counts its element's sites in the structure's order.", "The gradients are those of the magnetic state, whose order, uneven filling of the orbitals or slight distortion can give a site a gradient or an asymmetry that the structure's symmetry forbids. Where it makes a site's atoms differ, the largest is given. An NQR line leaves out the hyperfine field of that order, which would split it.", "The remaining notes are on the crystal's structure and ground state.", "Without a U, the gap in r²SCAN+rVV10 of a compound with moments on an open d shell can be several times too narrow.", "r²SCAN+rVV10 can choose the wrong magnetic order, or give one to a crystal that really has none."], "caution": "The crystal's structure or ground state is in some doubt; see the notes after the results.", "values": {"sites": {"K1": {"Vzz_1e21_V_per_m2": -0.164, "asymmetry": 0.62, "isotope": "39K", "quadrupole_coupling_size_MHz": 0.239, "highest_NQR_line_MHz": 0.127}, "K2": {"Vzz_1e21_V_per_m2": 0.47, "asymmetry": 0.01, "isotope": "39K", "quadrupole_coupling_size_MHz": 0.682, "highest_NQR_line_MHz": 0.341}, "Ag": {"Vzz_1e21_V_per_m2": -0.61, "asymmetry": 0.26}, "Ru1": {"Vzz_1e21_V_per_m2": 18.1, "asymmetry": 0.21, "isotope": "101Ru", "quadrupole_coupling_size_MHz": 201, "highest_NQR_line_MHz": 59.9}, "Ru2": {"Vzz_1e21_V_per_m2": -18.7, "asymmetry": 0.19, "isotope": "101Ru", "quadrupole_coupling_size_MHz": 208, "highest_NQR_line_MHz": 61.8}, "Br1": {"Vzz_1e21_V_per_m2": 35.6, "asymmetry": 0.11, "Vzz_axis": "along its bonds to Ag and Ru", "isotope": "79Br", "quadrupole_coupling_size_MHz": 265, "highest_NQR_line_MHz": 133}, "Br2": {"Vzz_1e21_V_per_m2": 28.6, "asymmetry": 0.48, "Vzz_axis": "towards a neighbouring Ru", "isotope": "79Br", "quadrupole_coupling_size_MHz": 213, "highest_NQR_line_MHz": 111}}}, "structure": {"cell": {"a": 7.347, "c": 37.728}, "sites": [["K", "6c", 0, 0, 0.1235], ["K", "6c", 0, 0, 0.3005], ["Ag", "6c", 0, 0, 0.4169], ["Ru", "3a", 0, 0, 0], ["Ru", "3b", 0, 0, 0.5], ["Br", "18h", 0.1609, 0.8391, 0.0389], ["Br", "18h", 0.1676, 0.8324, 0.4633]], "relaxed_in": "r²SCAN+rVV10", "starting_structure": "a calculated one from the Alexandria database"}, "ground_state": {"method": "r²SCAN+rVV10", "program": "dft", "energy_above_hull_meV_per_atom": 46, "magnetic_order": "antiferromagnetic", "kind_of_order_is_decided_in_this_method": false}, "notes_on_the_results": {"notes": ["By Löwdin's projections, Br1's p orbital along the axis of Vzz holds 1.62 electrons, and the two across it 1.94 each on average; Br2's p orbital along the axis of Vzz holds 1.64 electrons, and the two across it 1.91 each on average. These counts move charge from anions to cations, so they compare only between sites with like neighbours, and to about 0.03 electron. In our tests such counts followed large changes of a gradient, but not always those of about 10%.", "The remaining notes are on the crystal's structure and ground state.", "The magnetic order is undecided, since the lowest states are too close to rank with confidence. The spins lie 7.3 Å or more apart and hardly couple, so they would be paramagnetic at all but the lowest temperatures.", "The gap depends on the order: in r²SCAN+rVV10 and on the same k-points, another state, with a net moment of 1.0 μB per formula unit, has a gap that is 0.14 eV narrower.", "The ground state leaves out spin–orbit coupling, which is strong on Ru, and can change or remove the moments, and with them the order and any gap."]}, "run_times": {"this_property": ["r²SCAN+rVV10 single point with electric field gradients (40 atoms, 32 k-points, spin-polarised): 19 min on 16 vCPUs (Intel Xeon).", "r²SCAN+rVV10 single point (40 atoms, 32 k-points, spin-polarised): 16 min on 16 vCPUs (Intel Xeon).", "Together these used 9.5 vCPU-hours."]}}